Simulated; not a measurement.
{"property": "core-level binding energies and their shifts (XPS)", "surface": "Si(100)-(2×1), with one F on each dimer atom", "species": "Zr(NMe2)4 (tetrakis(dimethylamido)zirconium), after a reaction on the surface. It is split into C4H12F2N2Zr (with F2 from the slab, with no bond to the surface) and 2 × C2H6N (bonded to the surface's Si). Within the adsorbate 2 Zr–N bonds opened. Within the slab 2 Si–F bonds opened.", "structure_from": "r²SCAN+rVV10 in our DFT code relaxed it, after a search with a learned potential. That search was for the whole adsorbate and met this product on the way, so other products may lie lower, and the barrier to it wasn't calculated. In that functional it lies at -2.72 eV from the clean slab and the free adsorbate.", "series": ["Core levels of the products of the adsorption of compounds of Zr on Si(100)-(2×1), with one F on each dimer atom, changing the ligands", "Core levels of the products of the adsorption of the compounds M(NMe2)4 on Si(100)-(2×1), with one F on each dimer atom, changing the central atom M", "Core levels of the products of the adsorption of Zr(NMe2)4 on Si(100), changing how the surface is ended"], "slab": "The slab was cut from the bulk crystal, with 7 atomic layers and an H-capped back. The lowest 2 layers and their H are held. Here its cell has 56 Si, 40 H, 8 F, Zr, 8 C and 4 N in all, on 1.18 nm², which makes 0.85 of the added species per nm².", "definition": "A binding energy is the energy that takes one electron out of that atom's core shell, with the other electrons relaxed and the nuclei held, as in the main line of an X-ray photoelectron spectrum (XPS). It counts from the clean face's vacuum level, with the substrate's own lines held where they are on the clean face, as spectra are aligned in practice. A measured spectrum counts from the sample's Fermi level, and so lies several eV lower, so it's the distances between the lines here, the substrate's included, that compare with one. A shift is this line less the other, so that a positive one is a higher binding energy. Its initial-state part is the change in the depth of the shell's Kohn–Sham level without a hole, and its final-state part is the rest, which is negative where the hole is better screened. Satellites, multiplets and vibrations are left out.", "method": "Plane-wave PAW DFT in VASP 6.6.1, in r²SCAN, HSE06 and PBEsol, all on that one structure, with a cutoff of 450 eV, real-space projectors, Gaussian smearing of 0.05 eV, a shifted 2×2 mesh, and the Coulomb kernel cut off across the vacuum. The PAW files are Si_GW, H, F, Zr_sv, C and N_GW. Each energy is the difference of two self-consistent total energies, with and without the hole (ΔSCF). The hole is spherical and has no spin, and the rest of the core is frozen. The runs have no spin. The electron leaves the slab. Our own classical correction turns the thin slab, with a hole in every cell, into a thick solid with one hole. It treats the hole as a charge in a layered dielectric (after Komsa and Pasquarello, Phys. Rev. Lett. 110, 095505, 2013), whose permittivity is the slab's own answer to a field in r²SCAN. With a hole the bands' fillings are held, with few or no empty bands, so VASP's warnings of too few bands and of their order are expected. The energy is minimised until a step gains under 3 meV, or for at most 16 steps (twice, if those still gain over 30), in PBEsol from the ground state's orbitals, and then in each other functional from the last one's. That aims at the state which grows out of the ground state, though where the hole pulls an empty level down, electrons can drift into it. HSE06 took one point of that mesh, plus r²SCAN's change from there to the whole mesh. Charges are Bader's, from critic2, and count the hole's own. They're only a rough guide to a shift, since a hole makes its atom's basin swell, and the border between two atoms of one element moves easily. So a species' gain of Bader electrons overstates what the hole draws from the slab, most of all where its atom is bonded to the surface. A bond here is a distance within about 0.4 Å of the sum of two covalent radii.", "scale": "The calculation gives only differences, so each functional is made to match one measured line of each element, which no shift depends on: Zr 3d5/2 at 178.8 eV from the Fermi level in zirconium (as given by the X-Ray Data Booklet), with HSE06 made to match r²SCAN on ZrCl4 gas instead; N 1s at 405.52 eV in NH3 gas (as given by Jana and Herbert, 2023); C 1s at 290.84 eV in CH4 gas (as given by Wang and Chong, 2025); Si 2p3/2 at 107.1 eV in SiH4 gas (our estimate from the 107.3 eV that Ozaki et al., 2016 give for Si 2p, which we take for the doublet's centre); F 1s at 694.31 eV in HF gas (as given by Beach, 1985). ", "known_errors": "Our lab check was on bare and ended faces of Si, Ge, diamond and SiC, small organic molecules on Si and Ge, and bare III–V faces. r²SCAN missed 31 measured shifts between two lines of one element in one sample by 0.12 eV on average, or 25% of their mean size (HSE06 by 0.12 eV and PBEsol by 0.14 eV), and by 0.6 at most, and had the right sign in 24 of the 25 of 0.2 eV or more. It missed 6 distances between lines of unlike elements by 0.17 eV on average, or 0.06% (HSE06 by 0.16 eV and PBEsol by 0.24 eV), and by 0.3 at most. In a change of those from one species or surface to another it missed by 0.23 eV, or 25% of the changes' mean size. That met our own marks. It had no case like this one, with such a species on this sort of substrate, so these values' errors may be larger. A transition metal's own line in a compound is less sure: r²SCAN missed 6 measured shifts of Ti, Cr, Fe and Co between gases by 0.45 eV on average, or 18% (HSE06 by 0.30 eV). The scale of Zr is set in a metallic crystal, and carries over to other materials less well. On such scales r²SCAN's binding energies of gases were off from measurements by -0.1 to +0.1 eV for Sn, -1.2 to -0.3 eV for Ti, -1.1 to -0.3 eV for Cr, +0.3 to +0.4 eV for Fe and +0.2 to +0.9 eV for Co (at most 0.3%), and no other element was tested. A distance between such a line and another element's has that error too, and shifts between like compounds should be surer. On the molecules by which we chose the PAW files, r²SCAN's shifts differed on average from those of all-electron PySCF, whose whole core relaxes, by 0.05 eV for Zr (2%; 4 molecules; 0.05 eV in the final-state part alone), 0.04 eV for N (1%; 8 molecules; 0.02 eV in the final-state part alone), 0.05 eV for C (1%; 10 molecules; 0.03 eV in the final-state part alone), 0.18 eV for Si (7%; 6 molecules; 0.11 eV in the final-state part alone) and 0.03 eV for F (3%; 8 molecules; 0.01 eV in the final-state part alone). In tests on a few insulators and semiconductors, a line moved by 0.03 eV on average and 0.16 at most with the holes twice as far apart, at the same coverage (21 holes, in PBEsol); by 0.03 eV on average and 0.10 at most with a thicker slab (9 holes, in PBEsol); by 0.01 eV on average and 0.08 at most with a finer k-mesh (15 holes, in PBEsol); by 0.03 eV on average and 0.13 at most with a cutoff of 600 eV and exact projectors (9 holes, in r²SCAN). No shift of a surface species from a free molecule was checked against measurements, and such a one also has the error of the face's vacuum level. The lines are for this coverage, and include the field of the species in the other cells. In three PBEsol tests outside metals, a quarter of the coverage moved a line by 0.14 to 0.37 eV, or 14 to 27% of the species' change to the vacuum level. A line also depends on its structure: bonds 0.02 Å shorter moved one molecule's Hf 4f by 0.22 eV.", "substrate": {"about": "Its own lines are of a hole on one atom near the clean slab's middle, which is only 6 Å under its outermost atoms, moved by their initial-state shifts to the mean of that element's atoms there.", "binding_energy_eV": {"Si 2p3/2": {"r²SCAN": 105.54, "HSE06": 105.72, "PBEsol": 105.63}}, "standard_deviation_of_those_atoms'_levels_in_r²SCAN_eV": {"Si": 0.11}, "electronic_permittivity_in_the_slab's_middle_in_r²SCAN": 11.3, "change_of_the_vacuum_level_from_the_clean_face's_in_r²SCAN_eV": -1.06}, "lines": [{"line": "Zr 3d5/2", "atom": "Zr1", "which_is": "Zr in C8H24N4Zr, bonded to 4 N, and to 2 F of the surface", "atoms_like_it_with_itself": 1, "bond_lengths_ang": {"N": [2.05, 2.05, 2.72, 2.72], "surface F": [1.96, 2.02]}, "height_over_the_clean_face's_outermost_heavy_atom_ang": 1.6, "binding_energy_eV": {"r²SCAN": 186.72, "HSE06": 186.75, "PBEsol": 186.37}, "shifts": [{"from": "free Zr(NMe2)4's Zr bonded to 4 N", "eV": {"r²SCAN": 1.5, "HSE06": 1.53, "PBEsol": 1.44}, "initial-state_part_in_r²SCAN_eV": 2.3, "final-state_part_in_r²SCAN_eV": -0.8}], "in_r²SCAN": {"bader_charge_without_and_with_the_hole_e": [2.51, 2.48], "species'_gain_of_bader_electrons_with_the_hole": 0.34, "correction_for_the_hole's_images_already_included_eV": 3.27}}, {"line": "N 1s", "atom": "N2", "which_is": "N in C8H24N4Zr, bonded to 2 C and Zr, and to Si of the surface", "atoms_like_it_with_itself": 2, "bond_lengths_ang": {"C": [1.48, 1.48], "Zr": [2.72], "surface Si": [1.78]}, "height_over_the_clean_face's_outermost_heavy_atom_ang": 0.2, "binding_energy_eV": {"r²SCAN": 404.45, "HSE06": 404.54, "PBEsol": 404.53}, "shifts": [{"from": "free Zr(NMe2)4's N bonded to 2 C and Zr", "eV": {"r²SCAN": 1.6, "HSE06": 1.66, "PBEsol": 1.51}, "initial-state_part_in_r²SCAN_eV": 3.04, "final-state_part_in_r²SCAN_eV": -1.44}], "in_r²SCAN": {"bader_charge_without_and_with_the_hole_e": [-1.52, -1.33], "species'_gain_of_bader_electrons_with_the_hole": 0.23, "range_of_the_like_atoms'_initial-state_shifts_from_this_one_eV": [0.0, 0.13], "correction_for_the_hole's_images_already_included_eV": 2.88}}, {"line": "C 1s", "atom": "C3", "which_is": "C in C8H24N4Zr, bonded to 3 H and N", "atoms_like_it_with_itself": 8, "bond_lengths_ang": {"H": [1.09, 1.1, 1.1], "N": [1.44]}, "height_over_the_clean_face's_outermost_heavy_atom_ang": 1.8, "binding_energy_eV": {"r²SCAN": 291.01, "HSE06": 291.03, "PBEsol": 290.94}, "shifts": [{"from": "free Zr(NMe2)4's C bonded to 3 H and N (the mean of 8 such atoms, at 290.89 eV in r²SCAN, which lie from 290.81 to 290.98)", "eV": {"r²SCAN": 0.12, "HSE06": 0.11, "PBEsol": 0.08}, "initial-state_part_in_r²SCAN_eV": 1.43, "final-state_part_in_r²SCAN_eV": -1.31}], "in_r²SCAN": {"bader_charge_without_and_with_the_hole_e": [0.39, -0.76], "species'_gain_of_bader_electrons_with_the_hole": 0.16, "range_of_the_like_atoms'_initial-state_shifts_from_this_one_eV": [-0.3, 0.33], "correction_for_the_hole's_images_already_included_eV": 3.19}}, {"line": "N 1s", "atom": "N4", "which_is": "N in C8H24N4Zr, bonded to 2 C and Zr", "atoms_like_it_with_itself": 2, "bond_lengths_ang": {"C": [1.44, 1.45], "Zr": [2.05]}, "height_over_the_clean_face's_outermost_heavy_atom_ang": 2.9, "binding_energy_eV": {"r²SCAN": 403.13, "HSE06": 403.15, "PBEsol": 403.3}, "shifts": [{"from": "free Zr(NMe2)4's N bonded to 2 C and Zr", "eV": {"r²SCAN": 0.28, "HSE06": 0.27, "PBEsol": 0.29}, "initial-state_part_in_r²SCAN_eV": 1.3, "final-state_part_in_r²SCAN_eV": -1.02}], "in_r²SCAN": {"bader_charge_without_and_with_the_hole_e": [-1.27, -1.21], "species'_gain_of_bader_electrons_with_the_hole": 0.21, "range_of_the_like_atoms'_initial-state_shifts_from_this_one_eV": [0.0, 0.21], "correction_for_the_hole's_images_already_included_eV": 3.34}}, {"line": "Si 2p3/2", "atom": "Si5", "which_is": "surface Si bonded to 3 Si, and to N of the species", "atoms_like_it_with_itself": 2, "bond_lengths_ang": {"Si": [2.37, 2.38, 2.44], "species N": [1.78]}, "height_over_the_clean_face's_outermost_heavy_atom_ang": -1.4, "binding_energy_eV": {"r²SCAN": 106.1, "HSE06": 106.29, "PBEsol": 106.12}, "shifts": [{"from": "the substrate's own line", "eV": {"r²SCAN": 0.56, "HSE06": 0.57, "PBEsol": 0.49}, "initial-state_part_in_r²SCAN_eV": 0.3, "final-state_part_in_r²SCAN_eV": 0.26}], "in_r²SCAN": {"bader_charge_without_and_with_the_hole_e": [0.9, -0.32], "correction_for_the_hole's_images_already_included_eV": 2.68}}, {"line": "F 1s", "atom": "F6", "which_is": "surface F bonded to Zr of the species", "atoms_like_it_with_itself": 2, "bond_lengths_ang": {"species Zr": [1.96]}, "height_over_the_clean_face's_outermost_heavy_atom_ang": 2.6, "binding_energy_eV": {"r²SCAN": 689.73, "HSE06": 689.68, "PBEsol": 689.74}, "in_r²SCAN": {"bader_charge_without_and_with_the_hole_e": [-0.73, 0.01], "range_of_the_like_atoms'_initial-state_shifts_from_this_one_eV": [0.0, 0.29], "correction_for_the_hole's_images_already_included_eV": 3.29}}], "agreement_of_the_functionals": {"shifts_whose_sign_they_agree_on": 4, "shifts_whose_sign_they_disagree_on": 0, "other_shifts_within_0.1_eV_of_zero_in_one_or_more": 1, "their_mean_span": "0.08 eV, or 9% of the shifts' mean size"}, "clean_face's_top_atoms'_binding_energies_in_r²SCAN_eV": ["F bonded to Si, 0.0 Å deep: 691.65", "Si bonded to F and 3 Si, 1.5 Å deep: 106.64", "Si bonded to 4 Si, 2.7 Å deep: 105.44"], "structure": {"about": "In Å, with z along the outward normal. The atoms with lines are numbered, and the rest of the species and the slab's nearest atoms follow.", "cell_ang": [[10.872, 0.0, 0.0], [0.0, 10.872, 0.0], [0.0, 0.0, 26.0]], "atoms": ["Zr1 0.00 0.00 0.00", "N2 -0.98 -2.11 -1.41", "C3 2.36 -2.23 0.19", "N4 0.28 1.60 1.25", "Si5 -0.30 -2.44 -3.01", "F6 -1.63 -0.53 0.95", "C -0.92 -3.25 -0.47", "C -2.38 -1.66 -1.57", "H -1.36 -2.93 0.48", "H -1.49 -4.11 -0.83", "H 0.11 -3.55 -0.30", "H -2.41 -0.84 -2.29", "H -2.77 -1.29 -0.62", "H -3.03 -2.47 -1.92", "N 1.36 -1.36 0.72", "C 1.11 -1.63 2.13", "H 2.13 -3.29 0.38", "H 2.43 -2.11 -0.90", "H 3.35 -2.05 0.61", "H 0.33 -0.98 2.53", "H 2.02 -1.48 2.73", "H 0.78 -2.67 2.28", "C 3.32 0.92 -0.49", "N 2.13 0.96 -1.38", "C 1.68 2.37 -1.51", "H 3.63 -0.11 -0.31", "H 3.05 1.38 0.47", "H 4.16 1.48 -0.90", "H 1.32 2.72 -0.54", "H 2.50 3.02 -1.84", "H 0.86 2.42 -2.22", "C -0.82 2.54 1.21", "C 1.17 1.86 2.35", "H -1.51 2.31 0.39", "H -1.40 2.50 2.14", "H -0.48 3.57 1.06", "H 1.95 1.09 2.41", "H 1.67 2.83 2.25", "H 0.64 1.87 3.31", "Si 2.46 0.32 -3.01", "F -0.66 0.71 -1.77", "F -3.54 -4.79 -1.71", "F 4.81 3.59 -1.70", "Si 0.63 -0.60 -4.19", "Si -2.05 -3.32 -4.35", "Si 1.43 -4.15 -3.11", "F -1.00 -7.01 -1.58", "F 4.77 -1.85 -1.67", "F 7.09 1.07 -1.55", "F 1.87 -4.71 -1.66", "Si 3.35 2.09 -4.33", "Si 6.83 1.37 -3.11", "Si -1.33 -6.78 -3.14", "Si 4.20 -1.40 -3.11", "Si -3.05 -5.11 -3.21", "Si 5.15 3.09 -3.20", "Si 5.97 -0.46 -4.33", "Si 0.51 -5.92 -4.34", "Si 1.91 -1.88 -5.73"]}, "run_times": ["the ground state of a slab in VASP, in PBEsol and then r²SCAN, with its answer to a field (117 atoms): 628 s on 16 vCPUs (AMD EPYC).", "the ground state of a slab in VASP, in PBEsol and then r²SCAN and then HSE06 (117 atoms): 1,026 s on 16 vCPUs (AMD EPYC).", "a core hole of a slab in VASP, in PBEsol and then r²SCAN, 6 runs (117 atoms): 331 to 517 s each on 16 vCPUs (AMD EPYC).", "a core hole of a slab in VASP, in PBEsol and then r²SCAN and then HSE06, 6 runs (117 atoms): 488 to 1,001 s each on 16 vCPUs (AMD EPYC, Intel Xeon)."]}